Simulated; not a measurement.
{"formula": "PdSb2F12", "space_group": "P-1", "property": "electronic permittivity and Born charges", "method": {"name": "HSE06 perturbation theory, with the ions held, on the structure from r²SCAN+rVV10", "program": "dft", "known_error": "In our tests of HSE06 on 19 crystals without moments, the electronic permittivity was typically 2% from the measured one, and at worst 35% too low."}, "notes": ["The indices and the reflectance, at normal incidence, hold well below the gap and above the vibrations, and the polarisability is by Clausius and Mossotti's relation. A single permittivity is a mean over directions, and the single index and the reflectance follow from the mean electronic permittivity. The principal indices are listed lowest first, and the birefringence is their spread.", "Tensors have x along a and y in the plane of a and b, and a Born tensor is that of the atom at its site's listed position, with a row for each direction of the field. An element's sites are numbered in the structure's order.", "The structure's stability wasn't tested in HSE06.", "The values leave out spin–orbit coupling."], "caution": "Some of these results are doubtful; see the notes after them.", "structure": {"cell": {"a": 5.03, "b": 5.218, "c": 8.489, "alpha": 77.72, "beta": 87.86, "gamma": 70.39}, "sites": [["Pd", "1a", 0, 0, 0], ["Sb", "2i", 0.2307, 0.5333, 0.7255], ["F", "2i", 0.1476, 0.249, 0.2703], ["F", "2i", 0.1584, 0.2784, 0.6251], ["F", "2i", 0.1769, 0.295, 0.9353], ["F", "2i", 0.2924, 0.7576, 0.8764], ["F", "2i", 0.3139, 0.7619, 0.5463], ["F", "2i", 0.3881, 0.6767, 0.2255]], "relaxed_in": "r²SCAN+rVV10", "starting_structure": "a guess, made by putting other elements into another crystal's structure, and relaxing or resizing it with learned potentials"}, "values": {"electronic_permittivity": 2.28, "refractive_index": 1.51, "principal_refractive_indices": [1.469, 1.521, 1.54], "birefringence": 0.072, "reflectance_below_the_gap": 0.041, "electronic_polarisability_Å3_per_formula_unit": 14.6, "electronic_permittivity_tensor": [[2.25, 0.01, -0.08], [0.01, 2.37, 0.02], [-0.08, 0.02, 2.23]], "born_charges_e": [{"site": "Pd", "mean": 2.13, "tensor": [[2.02, 0.29, -0.35], [0.08, 2.72, 0.25], [-0.72, 0.09, 1.66]]}, {"site": "Sb", "mean": 4.32, "tensor": [[4.06, 0.1, -0.48], [0.32, 4.37, 0.01], [0.07, 0.18, 4.53]]}, {"site": "F1", "mean": -0.79, "tensor": [[-0.88, 0.13, 0.04], [0.17, -0.81, -0.07], [-0.03, -0.05, -0.69]]}, {"site": "F2", "mean": -0.81, "tensor": [[-0.74, -0.19, -0.06], [-0.18, -0.85, -0.1], [-0.14, -0.18, -0.84]]}, {"site": "F3", "mean": -1.04, "tensor": [[-0.99, -0.58, 0.56], [-0.59, -1.09, 0.61], [0.42, 0.46, -1.04]]}, {"site": "F4", "mean": -1.04, "tensor": [[-0.62, 0.11, 0.07], [0.07, -1.48, -0.8], [0.02, -0.67, -1.01]]}, {"site": "F5", "mean": -0.81, "tensor": [[-0.69, -0.04, 0.18], [-0.07, -0.71, 0.1], [0.19, 0.13, -1.03]]}, {"site": "F6", "mean": -0.9, "tensor": [[-1.16, 0.32, -0.15], [0.23, -0.79, 0.12], [-0.16, 0.08, -0.75]]}]}, "ground_state": {"method": "r²SCAN+rVV10", "program": "dft", "energy_above_hull_meV_per_atom": 49, "magnetic_order": "none"}, "notes_on_the_results": {"notes": ["Where the gap without exact exchange is narrow or closed, as it is here, HSE06's electronic permittivity can be far off.", "The remaining notes are on the crystal's structure and ground state.", "The crystal lies 49 meV per atom above another structure of this formula, one from our own calculations in space group R-3.", "In our tests on compounds of Rh, Ir, Pd, Pt or Au with oxygen or a halogen, so narrow a gap in r²SCAN+rVV10 was typically 45 to 65% narrower than HSE06's, which may itself be too wide."]}, "run_times": {"this_property": ["HSE06 single point (15 atoms, 48 k-points): 22 s on 16 vCPUs (AMD EPYC).", "HSE06 DFPT permittivity and Born charges with their ground state (15 atoms, 48 k-points, further k-points of its own for the field's response): 83 s on 32 vCPUs (AMD EPYC).", "Together these used 50 vCPU-minutes."]}}